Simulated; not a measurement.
{"series": "H on the dangling bonds in a stack of Al₂O₃ on Al₀.₂₅Ga₀.₇₅N(0001)", "what_changes": "the site", "about": "These values are gathered from the members' own records, and the series may have further members that aren't given here. A pair of members is compared in the methods that have both. The methods disagree on it if two put it in opposite orders, each by more than any stated margin, and it's otherwise too close to tell if one is within that margin. Signs are counted likewise. A percentage is null where the mean size is within the margin. Agreement between methods doesn't show that they're right.", "quantities": [{"quantity": "the binding energy against the free atoms or radicals, in eV, with the Fermi level at mid-gap in Al₀.₂₅Ga₀.₇₅N", "methods_and_checks": ["Plane-wave PAW DFT, with waves that fade out about a cutoff of 510 eV and end at 561, the one k-point (¼, ¼, ¼) and 0.01 eV of Gaussian smearing. The meta-GGA r²SCAN and the screened hybrid HSE06 each relaxed all the atoms, at a fixed lattice. The learned potential PET-MAD proposed the forms. Each defect is in its lowest held charge, and a group such as OH is whole unless a note says otherwise. A layer's band edges are calculated apart, in the same functional on a k-mesh, and lined up by the potential at its inner atoms. They are the bulk material's, and lack a thin layer's confinement, though a monolayer's are those of the lone sheet. A crystal's have r²SCAN's shift from spin–orbit coupling, which nothing else has, and a glass's lie in the tails of its bands. Against 10 measured activation energies of H₂'s reaction with dangling bonds and of the H's loss, with zero-point terms, HSE06 was 0.35 eV off on average (16% of their size). That missed our marks, but beat predicting no change between like cases. The others' mean misses were: HISS 0.36 eV (17%), r²SCAN 0.39 eV (18%). At the Si and Ge of a channel, its barriers counted from H₂ in the gas were on average 0.33 eV too low (21%), and its energies to free an H atom 0.48 eV too high (18%). Some of the measured barriers count from H₂ dissolved in the oxide, which could move that first error by 0.1 eV (6%) either way. Those are all in Si, SiGe, SiC or SiO₂, and no other material's, passivant's or step's energy was checked. r²SCAN's anharmonic X–H stretches were on average 2.6% from 12 measured ones, some of them on free surfaces. That failed our check, as it did no better between like cases than predicting no change. Against 10 measured levels of dangling bonds at Si and SiC under SiO₂, HSE06 was 0.58 eV off on average (28% of the gap). That failed our check, as it did no better between like cases than predicting no change. On Si its +1/0 levels were on average 0.31 eV too low (28%), and its 0/−1 levels 0.13 eV too high (12%). On SiC those of a C adatom over a second-layer C, which may not be the measured centre, were 2.01 eV too high (62%). On the hollow site, which was tried afterwards, its +1/0 level was 0.43 eV too low (13%), and its 0/−1 level 0.92 eV too high (28%). Against 46 measured levels of main-group defects in bulk crystals, placed in the middle of such stacks' channels, HSE06 gave a value for 43, and was 0.13 eV off on average (7% of the gap). That missed our marks, but beat predicting no change between like cases. Against 24 measured levels of transition metals placed likewise, HSE06 was 0.18 eV off on average (13% of the gap). That passed our check. Against 9 measured levels in insulators, which are less surely assigned, HSE06 gave a value for 7, and was 0.54 eV off on average (8% of the insulator's calculated gap), mostly too low. That missed our marks, but beat predicting no change between like cases. Against 36 measured valence offsets at insulators, HSE06 was 0.73 eV off on average (36% of their size), mostly too low. That missed our marks, but beat predicting no change between like cases. HSE06's isotropic hyperfine couplings were a median of 22% from 9 measured ones. That missed our marks, but beat predicting no change between like cases. For Al₂O₃ on Al₀.₂₅Ga₀.₇₅N(0001), the HSE06 barrier for holes from Al₀.₂₅Ga₀.₇₅N into amorphous Al₂O₃, at its (0001) face, is 0.77 eV (77%) under the median of 2 laboratories' measurements. For Al₂O₃ on Al₀.₂₅Ga₀.₇₅N(0001), the HSE06 barrier for electrons from Al₀.₂₅Ga₀.₇₅N into amorphous Al₂O₃, at its (0001) face, is 0.64 eV (30%) under one laboratory's measurement. On Al₂O₃ on Al₀.₂₅Ga₀.₇₅N(0001): The disorder of so small a cell leaves a built-in field of about 0.6 V/nm in the film, in HSE06, which shifts its levels with depth. The Al₂O₃ has partly ordered, following the crystal, with its O in five planes, so it is no true glass, though its band edges are taken as the glass's."], "members": [{"member": "a dangling bond on Ga, backed by three N, at H159, 0.8 Å into the Al₀.₂₅Ga₀.₇₅N from interface 1, the Ga face, (0001), of Al₀.₂₅Ga₀.₇₅N under Al₂O₃", "note": "At mid-gap HSE06 has the charge +1 when bare, and 0 with the passivant. In HSE06's charge +2 the passivant has left the defect's own atoms, and bonds to O272. In HSE06's charge +1 the passivant has left the defect's own atoms, and bonds to O272. With the passivant: In HSE06's charge +2 and +1 every held start rebonded, so that the defect left the site at which it was made, or spread into the glass. A level to a charge that stayed includes that rearrangement, which needn't be undone when the carrier returns. With the passivant: In HSE06's charge +2 and +1 one of the stack's own H atoms has left its bond (Ga144–H159), which makes another defect. Its energy and levels include that reaction.", "HSE06": 2.09, "HISS": 2.17, "r²SCAN": 2.4}, {"member": "a dangling bond on N, backed by three Al, at H168, 1.3 Å into the Al₀.₂₅Ga₀.₇₅N from interface 2, the N face, (000-1), of Al₀.₂₅Ga₀.₇₅N under Al₂O₃", "note": "At mid-gap HSE06 has the charge −1 when bare, and 0 with the passivant. ", "HSE06": 4.47, "HISS": 4.51, "r²SCAN": 4.31}, {"member": "a dangling bond on N, backed by three Ga, at H166, 1.2 Å into the Al₀.₂₅Ga₀.₇₅N from interface 2, the N face, (000-1), of Al₀.₂₅Ga₀.₇₅N under Al₂O₃", "note": "At mid-gap HSE06 has the charge −1 when bare, and 0 with the passivant.", "HSE06": 4.49, "HISS": 4.52, "r²SCAN": 4.31}, {"member": "a dangling bond on N, backed by two Ga and one Al, at H167, 1.3 Å into the Al₀.₂₅Ga₀.₇₅N from interface 2, the N face, (000-1), of Al₀.₂₅Ga₀.₇₅N under Al₂O₃", "note": "At mid-gap HSE06 has the charge −1 when bare, and 0 with the passivant.", "HSE06": 4.51, "HISS": 4.55, "r²SCAN": 4.35}], "agreement": {"margin": 0.05, "all methods": {"on_each_member's_sign": {"agree": 4, "disagree": 0}, "on_each_pair's_order": {"agree": 3, "disagree": 0, "too_close_to_tell": 3}}, "HISS against HSE06": {"on_each_member's_sign": {"agree": 4, "disagree": 0}, "on_each_pair's_order": {"agree": 3, "disagree": 0, "too_close_to_tell": 3}, "mean_difference": 0.0475, "mean_absolute_difference_as_percent_of_the_mean_size": 1.2, "mean_absolute_difference_in_changes_between_members_as_percent_of_their_mean_size": 2.1}, "r²SCAN against HSE06": {"on_each_member's_sign": {"agree": 4, "disagree": 0}, "on_each_pair's_order": {"agree": 3, "disagree": 0, "too_close_to_tell": 3}, "mean_difference": -0.0475, "mean_absolute_difference_as_percent_of_the_mean_size": 5.2, "mean_absolute_difference_in_changes_between_members_as_percent_of_their_mean_size": 20.2}}}, {"quantity": "the energy that passivation takes up, in eV, with atoms exchanged with their elements and the Fermi level at mid-gap in Al₀.₂₅Ga₀.₇₅N", "methods_and_checks": ["Plane-wave PAW DFT, with waves that fade out about a cutoff of 510 eV and end at 561, the one k-point (¼, ¼, ¼) and 0.01 eV of Gaussian smearing. The meta-GGA r²SCAN and the screened hybrid HSE06 each relaxed all the atoms, at a fixed lattice. The learned potential PET-MAD proposed the forms. Each defect is in its lowest held charge, and a group such as OH is whole unless a note says otherwise. A layer's band edges are calculated apart, in the same functional on a k-mesh, and lined up by the potential at its inner atoms. They are the bulk material's, and lack a thin layer's confinement, though a monolayer's are those of the lone sheet. A crystal's have r²SCAN's shift from spin–orbit coupling, which nothing else has, and a glass's lie in the tails of its bands. Against 10 measured activation energies of H₂'s reaction with dangling bonds and of the H's loss, with zero-point terms, HSE06 was 0.35 eV off on average (16% of their size). That missed our marks, but beat predicting no change between like cases. The others' mean misses were: HISS 0.36 eV (17%), r²SCAN 0.39 eV (18%). At the Si and Ge of a channel, its barriers counted from H₂ in the gas were on average 0.33 eV too low (21%), and its energies to free an H atom 0.48 eV too high (18%). Some of the measured barriers count from H₂ dissolved in the oxide, which could move that first error by 0.1 eV (6%) either way. Those are all in Si, SiGe, SiC or SiO₂, and no other material's, passivant's or step's energy was checked. r²SCAN's anharmonic X–H stretches were on average 2.6% from 12 measured ones, some of them on free surfaces. That failed our check, as it did no better between like cases than predicting no change. Against 10 measured levels of dangling bonds at Si and SiC under SiO₂, HSE06 was 0.58 eV off on average (28% of the gap). That failed our check, as it did no better between like cases than predicting no change. On Si its +1/0 levels were on average 0.31 eV too low (28%), and its 0/−1 levels 0.13 eV too high (12%). On SiC those of a C adatom over a second-layer C, which may not be the measured centre, were 2.01 eV too high (62%). On the hollow site, which was tried afterwards, its +1/0 level was 0.43 eV too low (13%), and its 0/−1 level 0.92 eV too high (28%). Against 46 measured levels of main-group defects in bulk crystals, placed in the middle of such stacks' channels, HSE06 gave a value for 43, and was 0.13 eV off on average (7% of the gap). That missed our marks, but beat predicting no change between like cases. Against 24 measured levels of transition metals placed likewise, HSE06 was 0.18 eV off on average (13% of the gap). That passed our check. Against 9 measured levels in insulators, which are less surely assigned, HSE06 gave a value for 7, and was 0.54 eV off on average (8% of the insulator's calculated gap), mostly too low. That missed our marks, but beat predicting no change between like cases. Against 36 measured valence offsets at insulators, HSE06 was 0.73 eV off on average (36% of their size), mostly too low. That missed our marks, but beat predicting no change between like cases. HSE06's isotropic hyperfine couplings were a median of 22% from 9 measured ones. That missed our marks, but beat predicting no change between like cases. For Al₂O₃ on Al₀.₂₅Ga₀.₇₅N(0001), the HSE06 barrier for holes from Al₀.₂₅Ga₀.₇₅N into amorphous Al₂O₃, at its (0001) face, is 0.77 eV (77%) under the median of 2 laboratories' measurements. For Al₂O₃ on Al₀.₂₅Ga₀.₇₅N(0001), the HSE06 barrier for electrons from Al₀.₂₅Ga₀.₇₅N into amorphous Al₂O₃, at its (0001) face, is 0.64 eV (30%) under one laboratory's measurement. On Al₂O₃ on Al₀.₂₅Ga₀.₇₅N(0001): The disorder of so small a cell leaves a built-in field of about 0.6 V/nm in the film, in HSE06, which shifts its levels with depth. The Al₂O₃ has partly ordered, following the crystal, with its O in five planes, so it is no true glass, though its band edges are taken as the glass's."], "members": [{"member": "a dangling bond on Ga, backed by three N, at H159, 0.8 Å into the Al₀.₂₅Ga₀.₇₅N from interface 1, the Ga face, (0001), of Al₀.₂₅Ga₀.₇₅N under Al₂O₃", "note": "At mid-gap HSE06 has the charge +1 when bare, and 0 with the passivant. In HSE06's charge +2 the passivant has left the defect's own atoms, and bonds to O272. In HSE06's charge +1 the passivant has left the defect's own atoms, and bonds to O272. With the passivant: In HSE06's charge +2 and +1 every held start rebonded, so that the defect left the site at which it was made, or spread into the glass. A level to a charge that stayed includes that rearrangement, which needn't be undone when the carrier returns. With the passivant: In HSE06's charge +2 and +1 one of the stack's own H atoms has left its bond (Ga144–H159), which makes another defect. Its energy and levels include that reaction.", "HSE06": 0.18, "HISS": 0.09, "r²SCAN": -0.07}, {"member": "a dangling bond on N, backed by three Al, at H168, 1.3 Å into the Al₀.₂₅Ga₀.₇₅N from interface 2, the N face, (000-1), of Al₀.₂₅Ga₀.₇₅N under Al₂O₃", "note": "At mid-gap HSE06 has the charge −1 when bare, and 0 with the passivant. ", "HSE06": -2.2, "HISS": -2.25, "r²SCAN": -1.98}, {"member": "a dangling bond on N, backed by three Ga, at H166, 1.2 Å into the Al₀.₂₅Ga₀.₇₅N from interface 2, the N face, (000-1), of Al₀.₂₅Ga₀.₇₅N under Al₂O₃", "note": "At mid-gap HSE06 has the charge −1 when bare, and 0 with the passivant.", "HSE06": -2.22, "HISS": -2.26, "r²SCAN": -1.98}, {"member": "a dangling bond on N, backed by two Ga and one Al, at H167, 1.3 Å into the Al₀.₂₅Ga₀.₇₅N from interface 2, the N face, (000-1), of Al₀.₂₅Ga₀.₇₅N under Al₂O₃", "note": "At mid-gap HSE06 has the charge −1 when bare, and 0 with the passivant.", "HSE06": -2.25, "HISS": -2.28, "r²SCAN": -2.02}], "agreement": {"margin": 0.05, "all methods": {"on_each_member's_sign": {"agree": 3, "disagree": 1}, "on_each_pair's_order": {"agree": 3, "disagree": 0, "too_close_to_tell": 3}}, "HISS against HSE06": {"on_each_member's_sign": {"agree": 4, "disagree": 0}, "on_each_pair's_order": {"agree": 3, "disagree": 0, "too_close_to_tell": 3}, "mean_difference": -0.0525, "mean_absolute_difference_as_percent_of_the_mean_size": 3.1, "mean_absolute_difference_in_changes_between_members_as_percent_of_their_mean_size": 2.6}, "r²SCAN against HSE06": {"on_each_member's_sign": {"agree": 3, "disagree": 1}, "on_each_pair's_order": {"agree": 3, "disagree": 0, "too_close_to_tell": 3}, "mean_difference": 0.11, "mean_absolute_difference_as_percent_of_the_mean_size": 13.7, "mean_absolute_difference_in_changes_between_members_as_percent_of_their_mean_size": 20.2}}}]}